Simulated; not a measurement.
{"formula": "Ca2MgPtO6", "space_group": "P2_1/c", "property": "band gap", "method": {"name": "HSE06, without phonons or spin–orbit coupling", "program": "dft", "known_error": "In our one test on a magnet of a 4d or 5d metal HSE06's gap was about 2 eV wider than the measured one, and in 44 magnetic insulators of 3d metals it missed by 0.7 eV on average."}, "notes": ["The least direct gap is taken within one spin.", "HSE06's band edges were sought on its k-mesh, at points where the ground state's bands lie at or near their edges, and where its own levels pointed to a narrower gap. So a place that symmetry doesn't fix is usually taken from those bands, and is only rough.", "HSE06 with spin–orbit coupling isn't set up here for magnets.", "Spin–orbit coupling, which is left out, may change this gap.", "Coordinates of k are in the reciprocal axes of the conventional cell.", "The remaining notes are on the crystal's structure and ground state.", "Without a U, r²SCAN can turn an insulating oxide or halide with moments into a metal.", "The magnetic orders were compared without spin–orbit coupling, which is strong on Pt, and can change which is lowest.", "r²SCAN can give a metal moments that are too large, or that the real one lacks, and can choose the wrong order."], "caution": "Some of these results are doubtful; see the notes after them.", "values": {"band_gap_eV": 0.11, "gap_type": "indirect", "valence_top_at": "near k = (0.5, 0.25, 0)", "conduction_bottom_at": "Γ", "least_direct_gap_eV": 0.46, "least_direct_gap_at": "near k = (0.28, 0.24, −0.3)", "band_gap_with_spin_orbit_eV": null, "sizes_of_the_largest_moments_within_atomic_spheres_μB": {"Pt": 0.65, "O": 0.19}}, "structure": {"cell": {"a": 5.389, "b": 5.566, "c": 9.383, "beta": 125.02}, "sites": [["Ca", "4e", 0.262, 0.0571, 0.7483], ["Mg", "2a", 0, 0, 0], ["Pt", "2d", 0.5, 0, 0.5], ["O", "4e", 0.1639, 0.027, 0.2559], ["O", "4e", 0.2531, 0.6964, 0.0462], ["O", "4e", 0.3576, 0.2105, 0.0497]], "relaxed_in": "r²SCAN", "starting_structure": "a calculated one from the Alexandria database"}, "ground_state": {"method": "r²SCAN", "program": "dft", "energy_above_hull_meV_per_atom": 51, "band_gap_eV": 0.0, "band_gap_with_spin_orbit_eV": 0.0, "magnetic_order": "ferromagnetic"}, "notes_on_the_results": {"notes": ["Both edges belong to the minority spin.", "HSE06 can hold up moments and open a false gap in a compound of a 4d or 5d metal that is really a metal, as many ruthenates and molybdates are.", "The remaining notes are on the crystal's structure and ground state.", "By the formula's charges, its Pt has four 5d electrons, and in an octahedron spin–orbit coupling usually leaves such an ion with no moment (J = 0). So the real crystal may well have no moments on Pt, and no order of them. In our tests K₂OsBr₆ and Ba₂YIrO₆ kept their moments even with the coupling, though both are really non-magnetic (Warzanowski et al., doi:10.1103/PhysRevB.108.125120, 2023; and Hammerath et al., arXiv:1707.06027, 2017).", "Spin–orbit coupling takes the ground state's largest spin moment from 0.57 to 0.39 μB."]}, "run_times": {"this_property": ["HSE06 single point with band energies, 3 runs (20 atoms, 64 k-points, spin-polarised): from 3.3 min (bands at 8 k-points) to 3.8 min (bands at 17 k-points) on 16 vCPUs (AMD EPYC), summing to 10 min.", "PBEsol+U single point, 4 runs (20 atoms, 12 k-points, spin-polarised): 7 to 10 s each on 4 vCPUs (AMD EPYC), summing to 37 s.", "PBEsol+U search for the lowest filling of the orbitals (20 atoms, 12 k-points, spin-polarised, light settings): 34 s on 4 vCPUs (AMD EPYC).", "HSE06 single point with band energies (20 atoms, 64 k-points, bands at 8 k-points, spin-polarised): 23 min on 16 vCPUs (AMD EPYC).", "Together these used 8.9 vCPU-hours."]}}